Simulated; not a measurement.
{"formula": "Ta7P4", "space_group": "C2/m", "property": "relaxed structure and formation energy", "method": {"name": "r²SCAN", "program": "dft", "known_error": "On compounds other than oxides and halides in our tests, it missed measured formation enthalpies by 0.06 eV per atom and volumes by 1.6% on average. Its competing phases and elements may have used any of our builds. Put on one zero, their energies agreed within 0.13 meV per atom in nine of ten, but about one magnetic run in fifty ended in another state."}, "notes": ["A learned potential took the relaxation's first steps, and DFT finished it. No distortion of lower symmetry was looked for, except any that an order of spins or orbitals brings, so the crystal may be unstable against one.", "The values with spin–orbit coupling rest on a further run, with no atom moved. All the others leave it out.", "The hull is built from a list of measured and predicted phases of these elements, in the same method. Most of those were relaxed by a learned potential and then loosely by DFT, which in a few left the potential's cell as it was.", "In our tests the cohesive energies of 22 transition metals missed by 0.4 eV per atom on average, and a compound carries its elements' errors in proportion.", "The states at the Fermi level are averaged over about 0.1 eV.", "A label such as Ta1 counts that element's sites, in the structure's order.", "The formation energy is relative to bcc Ta and black P (measured enthalpies usually start from red P or else from white P, which lies higher).", "Our list of phases has no other structure of this formula, so none was compared."], "values": {"formation_energy_eV_per_atom": -0.823, "energy_above_hull_meV_per_atom": 33, "cohesive_energy_eV_per_atom": 7.12, "band_gap_eV": 0.0, "states_at_fermi_level_per_eV_per_atom": 0.48, "unenhanced_sommerfeld_coefficient_mJ_per_K2_per_mol_of_atoms": 1.12, "density_g_per_cm3": 13.52, "volume_Å3_per_atom": 15.53, "magnetic_order": "none", "formation_energy_with_spin_orbit_eV_per_atom": -0.826, "band_gap_with_spin_orbit_eV": 0.0, "states_at_fermi_level_with_spin_orbit_per_eV_per_atom": 0.48, "dimensions_of_bonding": 3, "is_polar": false, "nearest_neighbours_Å": {"Ta–P": 2.43}, "neighbours": {"Ta1": "4 P (2 at 2.50 and 2 at 2.65 Å) and 10 Ta (4 at 2.91, 4 at 3.08 and 2 at 3.42 Å)", "Ta2": "4 P at 2.61 Å and 10 Ta (4 at 2.86, 4 at 3.06 and 2 at 3.42 Å)", "Ta3 and Ta6": "5 P at 2.43 to 2.61 Å and 10 Ta at 2.86 to 3.57 Å", "Ta4": "5 P (2 at 2.55, 2 at 2.65 and 1 at 2.89 Å) and 12 Ta at 2.98 to 3.57 Å", "Ta5": "4 P (2 at 2.45, 1 at 2.54 and 1 at 2.70 Å) and 10 Ta at 2.89 to 3.42 Å", "Ta7 and Ta8": "5 P (4 at 2.56 to 2.59 and 1 at 2.99 to 3.00 Å) and 11 Ta at 2.89 to 3.55 Å", "P1": "7 Ta at 2.43 to 2.59 Å", "P2 and P4": "9 Ta at 2.45 to 3.00 Å", "P3": "8 Ta at 2.54 to 2.65 Å"}, "lowest_mixture_of_other_formulas": [{"formula": "Ta2P", "space_group": "Pnnm", "share_of_atoms": 0.818, "formation_energy_eV_per_atom": -0.817, "structure_is_from": "the Materials Project"}, {"formula": "TaP", "space_group": "I4_1md", "share_of_atoms": 0.182, "formation_energy_eV_per_atom": -1.028, "structure_is_from": "the Materials Project"}], "energy_above_that_mixture_meV_per_atom": 33}, "structure": {"cell": {"a": 14.954, "b": 3.416, "c": 13.83, "beta": 104.74}, "sites": [["Ta", "2a", 0, 0, 0], ["Ta", "2d", 0, 0.5, 0.5], ["Ta", "4i", 0.0042, 0, 0.6672], ["Ta", "4i", 0.1751, 0, 0.5387], ["Ta", "4i", 0.1953, 0, 0.3131], ["Ta", "4i", 0.2109, 0, 0.8037], ["Ta", "4i", 0.3365, 0, 0.0265], ["Ta", "4i", 0.4316, 0, 0.8263], ["P", "4i", 0.0647, 0, 0.8504], ["P", "4i", 0.1724, 0, 0.1132], ["P", "4i", 0.3688, 0, 0.3341], ["P", "4i", 0.3748, 0, 0.6019]], "relaxed_in": "r²SCAN", "before_relaxation": {"source": "a guess, made by putting other elements into another crystal's structure, and relaxing or resizing it with learned potentials", "space_group": "C2/m", "cell": {"a": 14.976, "b": 3.391, "c": 13.878, "beta": 104.42}, "sites": [["Ta", "2a", 0, 0, 0], ["Ta", "2d", 0, 0.5, 0.5], ["Ta", "4i", 0.0044, 0, 0.6678], ["Ta", "4i", 0.1766, 0, 0.5427], ["Ta", "4i", 0.1945, 0, 0.3128], ["Ta", "4i", 0.2115, 0, 0.8006], ["Ta", "4i", 0.3381, 0, 0.0272], ["Ta", "4i", 0.433, 0, 0.8279], ["P", "4i", 0.0653, 0, 0.8497], ["P", "4i", 0.1719, 0, 0.1124], ["P", "4i", 0.3696, 0, 0.3342], ["P", "4i", 0.3746, 0, 0.5992]]}}, "notes_on_the_results": {"notes": ["Through its 4 to 5 P, each Ta shares a face with 0 to 1 Ta, edges with 8 to 12 Ta, and corners with 12 to 15 Ta (Ta–P–Ta 88 to 144°).", "The relaxed crystal is itself among the listed phases, one built by analogy with a form of Nb₇P₄.", "No lower state came from starting with parallel or opposed spins."]}, "run_times": {"relaxation_and_ground_state": ["The learned potential PET-MAD, first guess at the structure, which DFT may not use (22 atoms): 14 s on 4 vCPUs (AMD EPYC).", "r²SCAN single point, 17 runs: from 5 s (22 atoms, 90 k-points, light settings) to 48 s (22 atoms, 90 k-points, spin-polarised, light settings) on 16 vCPUs, summing to 5.1 min.", "r²SCAN relaxation (22 atoms, 144 k-points, 6 steps): 20 s on 16 vCPUs (AMD EPYC).", "r²SCAN single point with band energies (22 atoms, 144 k-points, bands at 180 k-points): 25 s on 16 vCPUs (AMD EPYC).", "r²SCAN single point with density of states (22 atoms, 60 k-points, 480-point k-mesh for the density of states): 28 s on 16 vCPUs (Intel Xeon).", "r²SCAN+SOC single point with density of states (22 atoms, 60 k-points, 480-point k-mesh for the density of states): 58 s on 16 vCPUs (AMD EPYC).", "Together these used 2.0 vCPU-hours."]}}